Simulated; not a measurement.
{"formula": "CuV2Te2O10", "space_group": "P-1", "property": "magnetic ground state among collinear orders", "method": {"name": "r²SCAN", "program": "dft", "known_error": "On insulators without a U in our tests, it told rightly whether a magnet has a net moment or is an antiferromagnet in 124 of 135, missed measured ordered moments by 0.4 μB on average, and gave an order to 9 of 22 that really have none. Its competing phases and elements may have used any of our builds. Put on one zero, their energies agreed within 0.13 meV per atom in nine of ten, but about one magnetic run in fifty ended in another state."}, "notes": ["The moments are spins alone, and a site's is that within a sphere whose radius is about 0.4 of its atom's shortest bond.", "A label such as O1 counts that element's sites, in the structure's order.", "The values with spin–orbit coupling rest on a further run, with no atom moved and the spins started along c. All the others leave it out.", "r²SCAN binds monovalent Cu in oxides too weakly against divalent Cu and the metal, by about 0.1 eV for each Cu atom in our test against measurement. So it makes Cu₂O unstable against CuO and Cu, though the real one is stable."], "caution": "Some of these results are doubtful; see the notes after them.", "values": {"magnetic_order": "antiferromagnetic", "kind_of_order_is_decided_in_this_method": true, "net_moment_μB_per_formula_unit": 0.0, "site_moments_μB": {"Cu": [0.67, -0.67], "O1": [0.06, -0.06], "O3": [0.04, -0.04]}, "with_spin_orbit": {"sizes_of_spin_moments_μB": {"Cu": 0.67}}, "without_it_on_the_same_k_points": {"sizes_of_spin_moments_μB": {"Cu": 0.67}}, "list_of_orders": [{"order": "the ground state's order (spins opposed in none of the Cu–Cu pairs at 4.85 Å, all at 6.40 Å and all at 6.42 Å)", "energy_meV_per_magnetic_atom": -8.3}, {"order": "spins opposed in all of the Cu–Cu pairs at 4.85 Å, none at 6.40 Å and all at 6.42 Å", "energy_meV_per_magnetic_atom": -7.7}, {"order": "spins opposed in none of the Cu–Cu pairs at 4.85 Å, all at 6.40 Å and none at 6.42 Å", "energy_meV_per_magnetic_atom": -5.0}, {"order": "spins opposed in all of the Cu–Cu pairs at 4.85 Å, none at 6.40 Å and none at 6.42 Å", "energy_meV_per_magnetic_atom": -4.5}, {"order": "parallel spins", "energy_meV_per_magnetic_atom": 0}]}, "structure": {"cell": {"a": 4.848, "b": 6.42, "c": 6.401, "alpha": 85.59, "beta": 71.01, "gamma": 71.55}, "sites": [["Cu", "1a", 0, 0, 0], ["V", "2i", 0.3607, 0.3668, 0.8818], ["Te", "2i", 0.282, 0.2167, 0.4086], ["O", "2i", 0.0456, 0.2833, 0.0251], ["O", "2i", 0.2799, 0.4137, 0.617], ["O", "2i", 0.296, 0.9563, 0.6708], ["O", "2i", 0.3522, 0.8596, 0.176], ["O", "2i", 0.4042, 0.4205, 0.173]], "relaxed_in": "r²SCAN", "starting_structure": "a calculated one from the Open Quantum Materials Database"}, "ground_state": {"method": "r²SCAN", "program": "dft", "energy_above_hull_meV_per_atom": 1}, "notes_on_the_results": {"notes": ["By their coarse meshes of k-points, the list's energies can be several meV off.", "Spins are parallel out to 4.85 Å, and opposed in all of the Cu–Cu pairs at 6.40 Å and in all at 6.42 Å. The spins form alternating (0 1 −1) layers, 4.4 Å apart.", "This is the lowest state found from nine collinear starts. The list's distances and energies, per Cu, are from rougher runs with fewer k-points, on the structure relaxed from parallel spins. With the full k-points, and relaxed only where that promised a gain, this state lies 8.3 meV per Cu below parallel spins. Relaxing this order promised next to no gain, so its structure is the one to which the parallel start relaxed. The list leaves out further states, from −3.6 up.", "Without a U, the gap in r²SCAN of a compound with moments on an open d shell can be several times too narrow."]}}